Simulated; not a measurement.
{"formula": "(H3O)BF4", "space_group": "P-1", "property": "Bader charges", "method": {"name": "r²SCAN+rVV10, with Bader's analysis of the density", "program": "our DFT code", "known_error": "In our tests on over 100 crystals, our DFT code's and VASP's mean charges of an element differed by 0.01 e in the median, and by about 0.3 e at most, in perchlorates, where our DFT code's match a calculation with all the electrons."}, "notes": ["A Bader charge is not an oxidation state: in a salt it's usually smaller, and in an alloy it also counts how the atoms share the space.", "Our own script averages the atoms' charges, and gives any maximum of the density on a bond between two like atoms of a non-metal or metalloid to those atoms.", "The remaining notes are on the crystal's structure and ground state.", "In a crystal of molecules, the gap in r²SCAN+rVV10 was typically 35 to 45% narrower than by G₀W₀ in our tests."], "caution": "The crystal's structure or ground state is in some doubt; see the notes after the results.", "structure": {"cell": {"a": 4.369, "b": 5.927, "c": 6.164, "alpha": 79.58, "beta": 80.3, "gamma": 85.17}, "sites": [["H", "2i", 0.0395, 0.3388, 0.2979], ["H", "2i", 0.1356, 0.8092, 0.8395], ["H", "2i", 0.2482, 0.8186, 0.5699], ["B", "2i", 0.4377, 0.7099, 0.2018], ["O", "2i", 0.0674, 0.8047, 0.6935], ["F", "2i", 0.2599, 0.5307, 0.3328], ["F", "2i", 0.2592, 0.8452, 0.0524], ["F", "2i", 0.2916, 0.3776, 0.9091], ["F", "2i", 0.5022, 0.848, 0.3525]], "relaxed_in": "r²SCAN+rVV10", "starting_structure": "a measured one from the Crystallography Open Database"}, "values": {"mean_charges_e": {"H": 0.7, "B": 2.52, "O": -1.24, "F": -0.85}, "mean_basin_volumes_Å3": {"H": 1.2, "B": 1.0, "O": 16.1, "F": 14.1}}, "ground_state": {"method": "r²SCAN+rVV10", "program": "our DFT code", "energy_above_hull_meV_per_atom": 0, "magnetic_order": "none"}, "notes_on_the_results": {"notes": ["The remaining notes are on the crystal's structure and ground state.", "Its volume ends 13% smaller and its cell's a ends 8% shorter than in the measured structure from which it began. The calculation leaves out thermal and zero-point expansion."]}, "run_times": {"this_property": ["Our DFT code, r²SCAN+rVV10 single point with Bader charges (18 atoms, 270 k-points): 12 s on 16 vCPUs (AMD EPYC)."]}}